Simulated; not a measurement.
{"formula": "Ga1.875Y0.125Se3", "space_group": "Cc", "property": "random alloy", "of": {"alloy": "(Ga1-xYx)2Se3", "x": 0.062}, "method": {"name": "r²SCAN on a special quasirandom cell of 80 atoms, at 0 K and without the entropy of mixing; the gap is HSE06's without spin–orbit coupling, self-consistent on one k-point, plus what a dense mesh adds in the end members, and with degenerate band edges averaged", "program": "The DFT code, and icet 4.0 for the arrangement", "known_error": "In our tests on 150 semiconductors to which it gave 1 to 4 eV, HSE06 missed the measured gap by 0.3 eV on average, and was up to about 1 eV too narrow in ionic ones."}, "notes": ["A point with no name holds a band edge of an end member, and in the alloy may lie on a valley's slope.", "The gap with spin–orbit coupling is HSE06's, less the 0.04 eV that the coupling takes from the end members' gaps in r²SCAN, in proportion.", "In our tests two codes' mixing energies differed by up to 1.3 meV per atom, which here would be 0.06 eV in the interaction parameter.", "The cell holds only 2 Y atoms, so it is a rough stand-in for a random alloy, above all for the bowing.", "The distances are means over each shared site's 4 nearest atoms.", "Y could take 2 kinds of site, and which it prefers wasn't sought.", "Coordinates of k are in the reciprocal axes of the conventional cell."], "values": {"band_gap_eV": 2.16, "band_gap_with_spin_orbit_eV": 2.12, "gap_type": "direct", "valence_top_at": "Γ", "conduction_bottom_at": "Γ", "gaps_to_the_conduction_edge_at_other_points_eV": {"near k = (0.36, 1, −0.37)": 2.47}, "bowing_at_this_x_eV": 0.6, "end_members_gaps_in_this_structure_eV": {"Ga2Se3": 2.11, "Y2Se3": 3.09}, "mixing_energy_meV_per_atom": 10.1, "interaction_parameter_eV_per_shared_site": 0.429, "formation_energy_eV_per_atom": -0.761, "density_g_per_cm3": 4.87, "volume_Å3_per_atom": 25.84, "volume_above_vegards_law_percent": -0.6, "mean_nearest_neighbour_distances_Å": {"Ga–Se": 2.43, "Y–Se": 2.74}}, "structure": {"cell": {"a": 6.773, "b": 11.879, "c": 6.763, "beta": 108.25}, "sites": [[{"Ga": 0.938, "Y": 0.062}, "4a", 0, 0.0885, 0], [{"Ga": 0.938, "Y": 0.062}, "4a", 0.0284, 0.2483, 0.5014], ["Se", "4a", 0.1357, 0.41, 0.3587], ["Se", "4a", 0.1433, 0.2585, 0.8836], ["Se", "4a", 0.1584, 0.0757, 0.382]], "relaxed_in": "r²SCAN", "starting_structure": "one between the relaxed Ga2Se3 and Y2Se3, both begun in the structure of Ga2Se3, which is a measured one from the Crystallography Open Database"}, "ground_state": {"method": "r²SCAN", "program": "dft", "energy_above_hull_meV_per_atom": 37}, "notes_on_the_results": {"notes": ["The bowing is of the gap at Γ, which is 2.11 eV in Ga2Se3 and 3.46 in Y2Se3.", "Among measured and predicted phases the hull is of Ga2Se3 (Cc) and Y2Se3 (Fddd), and lies 27 meV per atom below the end members in this structure, from which the mixing energy is taken.", "The structure is the supercell's average, in Ga2Se3's symmetry, and the atoms lie up to 0.68 Å from its sites. A learned potential took the relaxation's first steps, and DFT finished it.", "The formation energy is relative to α-Ga, hcp Y (ferromagnetic in r²SCAN, unlike the real metal; the moments lower that metal by about 40 meV per Y atom) and trigonal Se."]}, "run_times": {"this_property": ["r²SCAN single point, 2 runs (10 atoms): 22 s (36 k-points, spin-polarised) and 80 s (180 k-points) on 4 vCPUs.", "r²SCAN relaxation (10 atoms, 36 k-points, 5 steps): 20 s on 4 vCPUs (Intel Xeon 6975P-C).", "r²SCAN single point with band energies, 2 runs (10 atoms, 36 k-points): 6 s (bands at 5 k-points) and 14 s (bands at 68 k-points) on 4 vCPUs (AMD EPYC).", "The learned potential PET-MAD, first guess at the structure, which DFT may not use (10 atoms): 12 s on 4 vCPUs (AMD EPYC).", "r²SCAN single point, 4 runs (10 atoms): from 21 s (64 k-points) to 28 s (3×3×3 k-mesh, spin-polarised) on 4 vCPUs (AMD EPYC), summing to 96 s.", "r²SCAN relaxation, 3 runs (10 atoms): from 14 s (3×3×3 k-mesh, 2 steps) to 30 s (3×3×3 k-mesh, 8 steps) on 4 vCPUs (AMD EPYC), summing to 62 s.", "r²SCAN relaxation, 2 runs: 11 s (10 atoms, 96 k-points, 2 steps) and 1.9 min (80 atoms, 2×2×2 k-mesh, 7 steps) on 16 vCPUs (AMD EPYC).", "r²SCAN single point with band energies, 2 runs: 13 s (10 atoms, 3×3×3 k-mesh, bands at 82 k-points) and 53 s (80 atoms, 1 k-point, bands at 5 k-points) on 16 vCPUs (AMD EPYC).", "r²SCAN single point with band energies, 4 runs (10 atoms): from 9 s (8 k-points, bands at 6 k-points) to 24 s (3×3×3 k-mesh, bands at 26 k-points) on 4 vCPUs (AMD EPYC), summing to 65 s.", "The learned potential PET-MAD, relaxations of the shaken end members, with the choice of their supercell (80 atoms): 56 s on 4 vCPUs (AMD EPYC).", "HSE06 single point with band energies, 4 runs (10 atoms, bands at 6 k-points): from 25 s (36 k-points) to 38 s (8 k-points) on 16 vCPUs (AMD EPYC), summing to 2.1 min.", "icet and the learned potential PET-MAD, search for a special quasirandom structure, and its relaxation to start DFT from (80 atoms): 1.7 min on 4 vCPUs (AMD EPYC).", "r²SCAN+SOC single point with band energies, 2 runs (10 atoms, 8 k-points, bands at 6 k-points): 30 to 38 s each on 4 vCPUs (AMD EPYC).", "HSE06 single point with unfolded bands (80 atoms, 1 k-point, bands at 4 k-points): 26 min on 32 vCPUs (AMD EPYC).", "Together these used 16 vCPU-hours.", "Its runs, timed or not, include those on its pure end members."]}}